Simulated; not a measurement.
{"formula": "La2CoCuC", "space_group": "P4/mmm", "property": "optical response and colour of a metal", "method": {"name": "r²SCAN", "program": "dft", "known_error": "In our tests on 21 metals, its reflectance near 633 nm missed the measured one by 4 percentage points in the median, but by 19 to 28 in copper, TiN and AuAl₂, and in an earlier test by 38 in VN."}, "notes": ["The spectrum is that of independent particles, without local fields or spin–orbit coupling. The free electrons' damping isn't calculated, but taken as 0.1 eV. The transitions between bands are smeared by 0.1 eV, and their lifetimes, which would smooth peaks and dips, are left out.", "A reflectance is a flat surface's at normal incidence, and the colour is that of its mirror reflection in daylight. They and ε are means over polarisations. The film is free-standing and has that mean ε, and the sunlight is AM1.5G. The sphere is far smaller than the wavelength, and a value for a range is a mean over photon energy.", "r²SCAN puts the filled d bands of Cu too high, so any transitions from them begin too low, in a true metal by some tenths of an eV. These are the figures of the magnetic order that is given, and can change much with that order. The plasma energy and colour can be far off if the moments are false. r²SCAN misplaces the f levels of La, so the transitions from or to them are unreliable.", "The lowest plasmon is taken as the first energy at which ε₁ rises through zero with an ε₂ under 2, or under 5 if that zero is sharp. The strongest peak of energy loss can lie far higher. Over 8 eV ε₁ often grazes zero, so the plasmon can be many eV wide, and another zero could have counted. Its energy hasn't been tested against measurement.", "The remaining notes are on the crystal's structure and ground state.", "r²SCAN puts the magnetic metals Cr, Fe and Co too low in energy beside many of their compounds, so one that has been made can seem unstable, most of all where that element is among its competing phases.", "r²SCAN can give a metal moments that are too large, or that the real one lacks, and can choose the wrong order."], "structure": {"cell": {"a": 5.324, "c": 3.617}, "sites": [["La", "2e", 0, 0.5, 0.5], ["Co", "1a", 0, 0, 0], ["Cu", "1c", 0.5, 0.5, 0], ["C", "1b", 0, 0, 0.5]], "relaxed_in": "r²SCAN", "starting_structure": "a calculated one from the Alexandria database"}, "values": {"unscreened_plasma_energy_of_free_electrons_eV": 2.83, "least_unscreened_plasma_energy_over_polarisations_eV": 2.6, "polarisation_of_plasmon_and_onset": "across c", "lowest_plasmon_eV": 12.58, "interband_onset_eV": null, "reflectance_percent": {"450 nm": 46, "550 nm": 56, "633 nm": 53, "650 nm": 52}, "permittivity_at_633_nm": {"ε1": -0.77, "ε2": 18}, "interband_ε2": {"0.5 eV": 70, "0.75 eV": 26, "1 eV": 23, "1.25 eV": 24, "1.5 eV": 23, "2 eV": 18, "3 eV": 9.5, "5 eV": 6.5}, "plasmonic_quality_−ε1/ε2_at_633_nm": 0.04, "colour_CIELAB": {"L*": 79, "a*": -3, "b*": 9, "C*": 9}, "sunlight_absorbed_by_an_opaque_piece_percent": 46, "daylight_through_a_10_nm_film_percent": 29, "width_of_hyperbolic_range_eV": 0.0, "absorption_of_a_small_sphere_in_water_um2_per_um3": {"400 to 700 nm": 20, "700 to 1350 nm": 6.6}, "mean_interband_ε2_from_800_to_2500_nm": 28}, "ground_state": {"method": "r²SCAN", "program": "dft", "energy_above_hull_meV_per_atom": 30, "magnetic_order": "antiferromagnetic"}, "notes_on_the_results": {"notes": ["The free electrons' plasma energy is 2.83 eV (2.9 across c and 2.6 along c). The plasmon is given for light polarised across c, where the crystal conducts best. That polarisation's ε₁ first rises through zero at 1.02 eV, but with an ε₂ of 19 that is too damped to count as a plasmon. The lowest zero that is sharp, or has little loss, is the plasmon at 12.58 eV. By axis, the lowest plasmons are: none under 8 eV (a zero at 1.02 eV is too damped) across c and 7.83 eV (a zero at 0.24 eV is too damped) along c.", "For light polarised across c, the ε₂ of the transitions between bands is already over 1 at 0.3 eV, the lowest energy that is looked at, so no onset is given. A clear window, in which it stays under 1 just above the plasmon, is looked for only where the plasmon lies under 5 eV.", "At 633 nm, by axis, ε is 4.4 + 16i across c and −11 + 21i along c. Depending on the polarisation, it reflects 46% across c and 66% along c, a contrast of 20 points.", "The absorption of a small sphere of it in water has no strong, clear peak between 0.5 and 5 eV, but rises to 75 μm² per μm³ by 5 eV. The sphere's plasmon needs ε₁ near −3.5 and a small ε₂.", "From 3.38 eV to 4.51 eV, ε₁ is negative for one polarisation and positive for another, and that is the widest of several such stretches. But to count as hyperbolic it has to be larger in size than ε₂ in both, and no such range is 0.05 eV wide. Within that stretch it comes nearest at 4.28 eV, where ε is 1.2 + 7.8i across c and −1.3 + 8.4i along c."]}, "run_times": {"this_property": ["r²SCAN single point with independent-particle optics (10 atoms, 490 k-points, 245-point k-mesh for the optics, 180 bands, k·p interpolation between the k-points, spin-polarised): 56 s on 16 vCPUs (AMD EPYC)."]}}